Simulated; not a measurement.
{"material": "amorphous Ge₁₇Sb₈Te₇₅", "nominal_atomic_percent": {"Ge": 17.0, "Sb": 8.0, "Te": 75.0}, "how_its_cells_were_made": "A learned potential (a NEP) cooled 6 melts of about 100 atoms (starting temperature 1200 K) at 0.7 K/ps, under 0.3 GPa, and another, PET-MAD, annealed them. VASP, in r²SCAN+rVV10 without spin, then relaxed each glass's atoms and volume at 0 K. The melts were cooled under a load, which was chosen to bring six trial glasses near their measured densities. So fast a quench leaves more disorder than a real glass has, and the composition may really crystallise or unmix.", "cell": "Number 1 of 6. One cell's values scatter about the glass's.", "atoms_in_the_cell": {"Ge": 17, "Sb": 8, "Te": 75}, "structure": {"method": "A learned potential's quench, last relaxed in r²SCAN+rVV10 by our DFT code.", "cubic_cell_side_angstrom": 15.266, "positions_angstrom": {"Ge": [[0.36, 14.65, 3.68], [0.67, 7.55, 3.76], [12.76, 2.37, 8.22], [11.53, 3.35, 11.93], [0.65, 8.28, 14.76], [13.31, 0.41, 3.87], [8.09, 2.54, 3.69], [10.27, 12.69, 3.41], [10.29, 14.83, 2.22], [6.75, 6.1, 3.88], [5.65, 0.98, 6.11], [13.95, 11.7, 4.77], [7.46, 9.45, 9.17], [7.48, 8.6, 13.07], [3.14, 14.44, 11.06], [3.21, 2.05, 9.16], [12.67, 0.0, 12.51]], "Sb": [[3.46, 8.01, 12.3], [5.28, 6.24, 8.37], [6.59, 4.51, 0.16], [14.38, 5.55, 10.88], [0.73, 4.09, 1.3], [6.43, 14.1, 8.88], [8.49, 1.57, 14.14], [14.11, 4.42, 5.12]], "Te": [[7.85, 4.37, 5.52], [14.07, 11.46, 2.16], [8.84, 0.24, 11.58], [8.86, 7.02, 2.58], [11.78, 1.99, 14.17], [2.98, 14.2, 13.65], [5.89, 1.2, 3.5], [8.46, 14.47, 0.44], [11.24, 0.27, 8.16], [5.58, 13.35, 13.13], [2.51, 1.9, 1.57], [0.27, 12.04, 10.6], [5.33, 7.5, 5.48], [14.15, 12.16, 13.94], [13.31, 8.5, 14.75], [1.49, 5.06, 4.24], [1.46, 0.11, 9.25], [13.77, 2.54, 10.65], [2.11, 11.36, 8.73], [2.15, 1.21, 4.21], [7.78, 12.92, 4.18], [12.14, 9.61, 9.78], [7.93, 10.59, 11.44], [1.8, 8.7, 1.76], [4.98, 11.59, 0.9], [1.76, 8.88, 5.79], [9.69, 7.71, 6.19], [2.54, 2.64, 12.9], [7.81, 6.28, 11.91], [9.3, 2.8, 10.66], [4.9, 8.96, 9.02], [9.41, 9.38, 14.63], [13.58, 6.26, 8.25], [8.11, 9.57, 1.8], [4.12, 3.02, 6.92], [4.96, 9.64, 3.02], [8.97, 3.57, 1.49], [2.26, 4.17, 10.47], [8.91, 7.25, 8.84], [15.22, 2.77, 13.89], [14.87, 2.12, 6.67], [5.1, 0.96, 10.68], [13.13, 6.23, 1.11], [13.66, 3.05, 2.6], [4.29, 12.08, 10.61], [14.43, 9.52, 11.48], [8.12, 11.51, 7.72], [1.8, 10.24, 13.54], [4.04, 13.67, 2.43], [4.94, 5.09, 2.35], [5.69, 1.92, 14.83], [11.57, 13.09, 13.83], [13.69, 9.58, 6.29], [1.32, 13.2, 1.71], [6.88, 10.5, 5.14], [5.31, 8.49, 14.45], [1.76, 6.17, 13.7], [11.96, 13.33, 5.35], [0.87, 7.84, 9.65], [2.82, 11.05, 4.49], [14.99, 15.0, 13.91], [7.82, 0.97, 7.5], [2.48, 5.95, 7.91], [13.29, 7.51, 3.63], [13.21, 13.72, 9.22], [11.86, 5.88, 12.31], [4.6, 13.95, 6.74], [11.42, 4.51, 7.6], [10.12, 1.12, 4.39], [11.25, 12.1, 10.44], [12.67, 15.05, 1.31], [11.32, 10.68, 2.15], [0.63, 13.09, 5.81], [5.17, 5.41, 11.38], [10.91, 10.16, 6.49]]}}, "density": {"method": "The volume that VASP's r²SCAN+rVV10 gave after the learned potential's quench.", "known_error": "It was about 4% under the measured density in 32 chalcogenide glasses and films.", "g_per_cm3": 5.5}, "thermal_conductivity": {"method": "Calculated by the harmonic theory of Allen and Feldman, in r²SCAN+rVV10 without spin, by our plane-wave PAW DFT code. That relaxed the cell's atoms again at its volume, to 0.003 eV/Å, and found its force constants by perturbation theory, at 300 eV and Γ. They were interpolated to 4×4×4 wavevectors. The long-ranged forces of the Born charges are left out in this cell, where the filled and empty levels at that k-point, which may be a defect's, lie within 0.5 eV, and the levels there are smeared by 0.05 eV. A mode's diffusivity sums its couplings to the others by the heat flux, and we gave that sum's delta function a Gaussian's standard deviation of 0.26 meV, which is four spacings of the lower half of the modes. The modes have Bose–Einstein statistics, and the structure is frozen at every temperature. Anharmonicity, the long free paths of sound waves, any electrons' heat and a film's interfaces are left out.", "known_error": "It usually reads low, and it failed its check on changes. For about 35 chalcogenide glasses and films at room temperature, it gave a median of about 0.75 of the measured value, and 0.6 to 1.15 for eight in ten. Most bulk selenides read about 0.7, as did Ge₂Sb₂Te₅, the best-measured film, while one laboratory's films and two Te-rich glasses mostly read high. It followed the changes among bulk Ge–Ga–Se glasses, but among like tellurides it did worse than assuming none. Other temperatures are unchecked, and many such glasses soften or crystallise below 600 K.", "at_300_k_w_per_m_k": 0.126, "along_x_y_and_z_at_300_k_w_per_m_k": [0.12, 0.123, 0.136], "by_temperature_w_per_m_k": {"100 K": 0.12, "150 K": 0.124, "200 K": 0.125, "250 K": 0.126, "300 K": 0.126, "400 K": 0.127, "500 K": 0.127, "600 K": 0.127}}, "run_times": ["r²SCAN+rVV10 relaxation, perturbation theory and Allen–Feldman sums in our DFT code (100 atoms): 3,502 s on 16 vCPUs (AMD EPYC)."]}